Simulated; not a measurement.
{"formula": "Pt9ZnSb2", "space_group": "P4/mmm", "property": "Bader charges", "method": {"name": "r²SCAN, with Bader's analysis of the density", "program": "our DFT code", "known_error": "In our tests on over 100 crystals, our DFT code's and VASP's mean charges of an element differed by 0.01 e in the median, and by about 0.3 e at most, in perchlorates, where our DFT code's match a calculation with all the electrons."}, "notes": ["Sites are numbered by element in the order of the structure's list, and are given only where an element's atoms differ by 0.05 e or more.", "A Bader charge is not an oxidation state: in a salt it's usually smaller, and in an alloy it also counts how the atoms share the space.", "Our own script averages the atoms' charges, and gives any maximum of the density on a bond between two like atoms of a non-metal or metalloid to those atoms.", "Electrons between the atoms, as in an electride, count as an atom's unless the density has a maximum there.", "The values leave out spin–orbit coupling."], "structure": {"cell": {"a": 3.998, "c": 12.009}, "sites": [["Pt", "1a", 0, 0, 0], ["Pt", "2e", 0, 0.5, 0.5], ["Pt", "2g", 0, 0, 0.3349], ["Pt", "4i", 0, 0.5, 0.1591], ["Zn", "1c", 0.5, 0.5, 0], ["Sb", "2h", 0.5, 0.5, 0.3189]], "relaxed_in": "r²SCAN", "starting_structure": "a calculated one from the Alexandria database"}, "values": {"mean_charges_e": {"Pt": -0.33, "Zn": 0.78, "Sb": 1.09}, "charges_of_unlike_sites_e": {"Pt1": -0.24, "Pt2": -0.29, "Pt3": -0.37, "Pt4": -0.35}, "mean_basin_volumes_Å3": {"Pt": 16.9, "Zn": 10.1, "Sb": 14.8}}, "ground_state": {"method": "r²SCAN", "program": "our DFT code", "energy_above_hull_meV_per_atom": 51, "magnetic_order": "none"}, "run_times": {"this_property": ["Our DFT code, r²SCAN single point with Bader charges (12 atoms, 486 k-points): 49 s on 4 vCPUs (AMD EPYC)."]}}